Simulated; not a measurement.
{"formula": "V2CrAs4", "space_group": "C2/m", "property": "relaxed structure and formation energy", "method": {"name": "r²SCAN", "program": "dft", "known_error": "On magnetic metals in our tests, it missed measured formation enthalpies by 0.08 eV per atom and volumes by 2% on average. Its competing phases and elements may have used any of our builds. Put on one zero, their energies agreed within 0.13 meV per atom in nine of ten, but about one magnetic run in fifty ended in another state."}, "notes": ["A learned potential took the relaxation's first steps, and DFT finished it. No distortion of lower symmetry was looked for, except any that an order of spins or orbitals brings, so the crystal may be unstable against one.", "The hull is built from a list of measured and predicted phases of these elements, in the same method. Most of those were relaxed by a learned potential and then loosely by DFT, which in a few left the potential's cell as it was.", "In our tests the cohesive energies of 22 transition metals missed by 0.4 eV per atom on average, and a compound carries its elements' errors in proportion.", "The states at the Fermi level are averaged over about 0.1 eV.", "A label such as As1 counts that element's sites, in the structure's order.", "Our list of phases has no other structure of this formula, so none was compared.", "r²SCAN puts the magnetic metals Cr, Fe and Co too low in energy beside many of their compounds, so one that has been made can seem unstable, most of all where that element is among its competing phases. In our tests, the formation energies of CoSb, Co₂P, Zr₂Co, HfCo₂, FeGe, FeSi and Cr₃Si lay about 0.1 to 0.2 eV per atom above measured ones, but those of Pt's alloys with Cr or Fe (CrPt₃, FePt, FePt₃ and Fe₃Pt) lay about as far below.", "r²SCAN can give a metal moments that are too large, or that the real one lacks, and can choose the wrong order."], "caution": "Some of these results are doubtful; see the notes after them.", "values": {"formation_energy_eV_per_atom": -0.373, "energy_above_hull_meV_per_atom": 121, "cohesive_energy_eV_per_atom": 3.85, "band_gap_eV": 0.0, "states_at_fermi_level_per_eV_per_atom": 0.42, "unenhanced_sommerfeld_coefficient_mJ_per_K2_per_mol_of_atoms": 1.0, "density_g_per_cm3": 6.19, "volume_Å3_per_atom": 17.37, "magnetic_order": "ferromagnetic", "kind_of_order_is_decided_in_this_method": false, "net_moment_μB_per_formula_unit": 4.03, "dimensions_of_bonding": 3, "is_polar": false, "nearest_neighbours_Å": {"Cr–As": 2.45, "V–As": 2.47}, "neighbours": {"V": "6 As at 2.47 to 2.55 Å and 1 Cr at 2.97 Å [VAs₆ octahedron, angles 85 to 94°]", "Cr": "6 As (2 at 2.45 and 4 at 2.48 Å) and 2 V at 2.97 Å [CrAs₆ octahedron]", "As1": "1 Cr at 2.45 Å and 3 V (2 at 2.47 and 1 at 2.54 Å)", "As2": "3 V (1 at 2.48 and 2 at 2.55 Å) and 2 Cr at 2.48 Å"}, "shortest_distances_of_other_pairs_Å": {"V–V": 3.42, "Cr–Cr": 3.45}, "lowest_mixture_of_other_formulas": [{"formula": "VAs", "space_group": "Cmcm", "share_of_atoms": 0.571, "formation_energy_eV_per_atom": -0.658, "structure_is_from": "the Materials Project"}, {"formula": "CrAs2", "space_group": "Pnnm", "share_of_atoms": 0.429, "formation_energy_eV_per_atom": -0.276, "structure_is_by_analogy": true}], "energy_above_that_mixture_meV_per_atom": 121}, "structure": {"cell": {"a": 13.142, "b": 3.455, "c": 5.974, "beta": 116.28}, "sites": [["V", "4i", 0.2521, 0, 0.249], ["Cr", "2a", 0, 0, 0], ["As", "4i", 0.1211, 0, 0.7844], ["As", "4i", 0.3796, 0, 0.7028]], "relaxed_in": "r²SCAN", "before_relaxation": {"source": "a calculated one from the Alexandria database", "space_group": "C2/m", "cell": {"a": 13.156, "b": 3.375, "c": 5.951, "beta": 116.18}, "sites": [["V", "4i", 0.2487, 0, 0.241], ["Cr", "2a", 0, 0, 0], ["As", "4i", 0.1179, 0, 0.7785], ["As", "4i", 0.382, 0, 0.6968]]}}, "notes_on_the_results": {"notes": ["Another state ties with parallel spins, which are shown by convention.", "Through its 6 As, V shares a face with 1 Cr, edges with 6 V, and corners with 6 Cr. Through its 6 As, Cr shares faces with 2 V, edges with 2 Cr, and corners with 12 V.", "The formation energy is relative to bcc V, antiferromagnetic bcc Cr and black As (not its usual form).", "The magnetic order is undecided, since the lowest states are too close to rank with confidence."]}, "run_times": {"relaxation_and_ground_state": ["The learned potential PET-OMat, first guess at the structure, which DFT may not use (7 atoms): 7 s on 4 vCPUs (Intel Xeon).", "r²SCAN single point, 2 runs (7 atoms): 18 s (80 k-points, spin-polarised) and 23 s (384 k-points, light settings) on 4 vCPUs (Intel Xeon).", "r²SCAN single point, 21 runs (spin-polarised): from 6 s (7 atoms, 432 k-points, light settings) to 6.5 min (28 atoms, 240 k-points) on 16 vCPUs, summing to 12 min.", "r²SCAN relaxation, 4 runs (spin-polarised): from 19 s (7 atoms, 384 k-points, 7 steps) to 81 s (28 atoms, 96 k-points, 5 steps) on 16 vCPUs, summing to 2.6 min.", "r²SCAN single point with band energies (7 atoms, 960 k-points, bands at 483 k-points, spin-polarised): 26 s on 16 vCPUs (AMD EPYC).", "Together these used 4.1 vCPU-hours."]}}